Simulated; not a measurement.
{"formula": "CeIn3", "space_group": "Pm-3m", "property": "relaxed structure and ground state", "method": {"name": "optB88-vdW", "program": "VASP 6.6.1", "in_general": "The crystal is relaxed with density functional theory in VASP, a plane-wave PAW code, using optB88-vdW, a nonlocal van der Waals functional, with spin. DFT starts from a learned potential's guess (PET-MAD or PET-OMat) where that lies near the starting structure, and from the starting structure too where the guess goes far. A few collinear magnetic orders are tried wherever a moment survives, and the relaxation keeps the starting symmetry unless such an order lowers it. All this is at 0 K, for perfectly ordered crystals, without zero-point energy, spin–orbit coupling or a Hubbard U. VASP gives the energies, forces and stresses, and our own optimiser moves the atoms and the cell, with the stress corrected for the finite cutoff.", "caveats": ["A partly filled f shell can have several states, which VASP didn't search, so this one may not be the lowest. We haven't tested this functional against measurements on such crystals."]}, "notes": ["Ce's 4f electrons are in the valence. Functionals often place such levels poorly, and we haven't tested optB88-vdW on them.", "A partly filled f shell can have several states, which VASP didn't search, so this one may not be the lowest. We haven't tested this functional against measurements on such crystals."], "values": {"volume_Å3_per_atom": 26.17, "density_g_per_cm3": 7.69, "formation_energy_eV_per_atom": -0.419, "band_gap_eV": 0.0, "magnetic_order": "antiferromagnetic", "net_spin_moment_μB_per_formula_unit": 0.0, "largest_atomic_spin_moment_μB": 0.87}, "structure": {"cell": {"a": 4.713}, "sites": [["Ce", "1a", 0, 0, 0], ["In", "3c", 0, 0.5, 0.5]], "relaxed_in": "optB88-vdW", "starting_structure": "a measured one from the Crystallography Open Database", "before_relaxation": {"space_group": "Pm-3m", "cell": {"a": 4.691}, "sites": [["Ce", "1a", 0, 0, 0], ["In", "3c", 0, 0.5, 0.5]]}}, "measured": ["Measured at an unlisted temperature: a = 4.691 Å (Moshopoulou et al., Acta Crystallographica B, 2006; COD 2100455). The relaxed volume is 1.4% larger."], "notes_on_the_results": {"notes": ["Relaxed CeIn₃: space group Pm-3m, 4 atoms in the primitive cell, 26.17 Å³ per atom, 7.69 g/cm³", "Neighbours: Ce has 12 In at 3.33 Å [cuboctahedron]. In has 4 Ce at 3.33 Å and 8 In at 3.33 Å [cuboctahedron].", "Formation energy: −0.419 eV per atom, from fcc Ce (space group Fm-3m) and tetragonal In (space group I4/mmm).", "Magnetism: antiferromagnetic, with no net moment. Spins are opposed in 1/3 of the Ce–Ce pairs at 4.71 Å and in 2/3 at 6.66 Å. The spins form alternating (100) layers, 4.7 Å apart. The moments within atomic spheres, whose radii are about 0.4 of each atom's shortest bond and so grow with it, are Ce ±0.87 μB.", "This is the lowest state found from six collinear starts. On the structure relaxed from parallel spins, rougher runs with fewer k-points give the states these energies in meV per Ce, by the share of Ce–Ce pairs that are opposed: parallel, 0; this order (1/3 at 4.71 Å), +1.2; 2/3 at 4.71 Å, +4.0; 5/6 at 4.71 Å, +9.3; all at 4.71 Å, +12.8. With the full k-points, and relaxed only where that promised a gain, this state lies 15.0 meV per Ce below parallel spins. This order promised next to none, so its structure is the one to which the parallel start relaxed. The list leaves out the state without moments, which lies at +68.", "Band gap (optB88-vdW): none, so it is a metal. The density of states at the Fermi level, averaged over about 0.1 eV, is 1.59 per eV per atom."]}, "run_times": {"this_calculation": ["VASP, optB88-vdW single point, 7 runs: from 29 s (4 atoms, 54 k-points, spin-polarised, light settings) to 6.0 min (8 atoms, 512 k-points, spin-polarised) on 16 vCPUs, summing to 13 min.", "VASP, optB88-vdW single point (16 atoms, 64 k-points, spin-polarised, light settings): 2.6 min on 32 vCPUs (AMD EPYC).", "The learned potential PET-OMat, finite-difference Hessian to precondition DFT's relaxation, 3 runs (4 atoms): 8 to 10 s each on 4 vCPUs (AMD EPYC), summing to 27 s.", "VASP, optB88-vdW relaxation, 3 runs (4 atoms, spin-polarised, 3 steps): from 2.2 min (256 k-points) to 3.6 min (11×11×11 k-mesh) on 16 vCPUs (Intel Xeon), summing to 9.3 min.", "VASP, optB88-vdW single point with band energies (8 atoms, 512 k-points, bands at 65 k-points, spin-polarised): 15 min on 16 vCPUs (Intel Xeon).", "Together these used 11 vCPU-hours."]}}